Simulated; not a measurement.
{"formula": "Sb2O3", "space_group": "Fd-3m", "property": "relaxed structure and ground state", "method": {"name": "rev-vdW-DF2", "program": "VASP 6.6.1", "in_general": "The crystal is relaxed with density functional theory in VASP, a plane-wave PAW code, using rev-vdW-DF2, a nonlocal van der Waals functional, with spin. DFT starts from a learned potential's guess (PET-MAD or PET-OMat) where that lies near the starting structure, and from the starting structure too where the guess goes far. A few collinear magnetic orders are tried wherever a moment survives, and the relaxation keeps the starting symmetry unless such an order lowers it. All this is at 0 K, for perfectly ordered crystals, without zero-point energy, spin–orbit coupling or a Hubbard U. VASP gives the energies, forces and stresses, and our own optimiser moves the atoms and the cell, with the stress corrected for the finite cutoff."}, "structure": {"origin_choice": 2, "cell": {"a": 11.186}, "sites": [["Sb", "32e", 0.2411, 0.2411, 0.2411], ["O", "48f", 0.3146, 0.125, 0.125]], "relaxed_in": "rev-vdW-DF2", "starting_structure": "a measured one from the Crystallography Open Database", "before_relaxation": {"space_group": "Fd-3m", "origin_choice": 2, "cell": {"a": 11.152}, "sites": [["Sb", "32e", 0.2397, 0.2397, 0.2397], ["O", "48f", 0.3113, 0.125, 0.125]]}}, "values": {"volume_Å3_per_atom": 17.49, "density_g_per_cm3": 5.53, "formation_energy_eV_per_atom": -1.383, "band_gap_eV": 3.05, "least_direct_gap_eV": 3.3, "magnetic_order": "none"}, "measured": ["Measured at an unlisted temperature: a = 11.152 Å (Svensson, Acta Crystallographica B, 1975; COD 9007609). The relaxed volume is 0.9% larger. In the measured cell, the relaxed fractional coordinates put every atom within 0.04 Å of its measured place."], "notes_on_the_results": {"notes": ["Relaxed Sb₂O₃: space group Fd-3m, 20 atoms in the primitive cell, 17.49 Å³ per atom, 5.53 g/cm³", "Neighbours: Sb has 6 O (3 at 2.01 and 3 at 2.90 Å) [SbO₃ trigonal pyramid]. O has 4 Sb (2 at 2.01 and 2 at 2.90 Å, the nearest two 132° apart). The shortest Sb–Sb distance is 3.67 Å.", "The strongest bonds, judged by their lengths, form separate Sb₄O₆ groups, and the shortest contact between those is Sb–O at 2.90 Å.", "Formation energy: −1.383 eV per atom, from rhombohedral Sb (space group R-3m) and O₂ molecules.", "Magnetism: no moments survive from a start with parallel spins.", "Band gap (rev-vdW-DF2): 3.05 eV, indirect, from a point near k = (0.64, 0.64, 0) to Γ. The least direct gap is 3.30 eV, at a point near k = (0.21, 0.01, 0). Here k is in the reciprocal axes of the conventional cell."]}, "run_times": {"this_calculation": ["VASP, rev-vdW-DF2 single point (20 atoms, 16 k-points, spin-polarised, light settings): 95 s on 32 vCPUs (AMD EPYC).", "The learned potential PET-OMat, finite-difference Hessian to precondition DFT's relaxation, 2 runs (20 atoms): 8 to 9 s each on 4 vCPUs (Intel Xeon).", "VASP, rev-vdW-DF2 relaxation, 2 runs (20 atoms): 2.8 min (4×4×4 k-mesh, 3 steps) and 3.6 min (16 k-points, 5 steps) on 32 vCPUs.", "VASP, rev-vdW-DF2 single point with band energies (20 atoms, 3×3×3 k-mesh, bands at 63 k-points): 4.9 min on 32 vCPUs (Intel Xeon).", "Together these used 6.9 vCPU-hours."]}}